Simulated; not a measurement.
{"formula": "NaIn(TeO3)2", "space_group": "Pbca", "property": "relaxed structure and ground state", "method": {"name": "vdW-DF-cx", "program": "VASP 6.6.1", "in_general": "The crystal is relaxed with density functional theory in VASP, a plane-wave PAW code, using vdW-DF-cx, a nonlocal van der Waals functional, with spin. DFT starts from a learned potential's guess (PET-MAD or PET-OMat) where that lies near the starting structure, and from the starting structure too where the guess goes far. A few collinear magnetic orders are tried wherever a moment survives, and the relaxation keeps the starting symmetry unless such an order lowers it. All this is at 0 K, for perfectly ordered crystals, without zero-point energy, spin–orbit coupling or a Hubbard U. VASP gives the energies, forces and stresses, and our own optimiser moves the atoms and the cell, with the stress corrected for the finite cutoff."}, "values": {"volume_Å3_per_atom": 14.84, "density_g_per_cm3": 5.47, "formation_energy_eV_per_atom": -1.392, "band_gap_eV": 2.92, "least_direct_gap_eV": 2.92, "magnetic_order": "none"}, "structure": {"cell": {"a": 8.072, "b": 13.614, "c": 10.805}, "sites": [["Na", "8c", 0.1211, 0.1389, 0.2633], ["In", "8c", 0.2094, 0.0137, 0.0013], ["Te", "8c", 0.039, 0.0852, 0.7222], ["Te", "8c", 0.145, 0.7446, 0.0159], ["O", "8c", 0.0021, 0.5131, 0.627], ["O", "8c", 0.0953, 0.733, 0.6834], ["O", "8c", 0.1035, 0.533, 0.1364], ["O", "8c", 0.1553, 0.1691, 0.0438], ["O", "8c", 0.1879, 0.5613, 0.8284], ["O", "8c", 0.2344, 0.1391, 0.4736]], "relaxed_in": "vdW-DF-cx", "starting_structure": "a measured one from the Crystallography Open Database", "before_relaxation": {"space_group": "Pbca", "cell": {"a": 8.265, "b": 13.568, "c": 10.673}, "sites": [["Na", "8c", 0.1225, 0.145, 0.2648], ["In", "8c", 0.2052, 0.013, 0.0023], ["Te", "8c", 0.0307, 0.0799, 0.7187], ["Te", "8c", 0.1513, 0.7446, 0.0192], ["O", "8c", 0.0008, 0.5136, 0.6263], ["O", "8c", 0.1062, 0.7336, 0.6857], ["O", "8c", 0.1076, 0.533, 0.1338], ["O", "8c", 0.1596, 0.1678, 0.0417], ["O", "8c", 0.1824, 0.5548, 0.8313], ["O", "8c", 0.2391, 0.139, 0.4761]]}}, "measured": ["Measured at 298 K: a = 8.265 Å, b = 13.568 Å and c = 10.673 Å (Bae et al., Inorganic Chemistry, 2014; COD 4341254). The relaxed volume is 0.8% smaller. In the measured cell, the relaxed fractional coordinates put every atom within 0.11 Å of its measured place."], "notes_on_the_results": {"notes": ["Relaxed NaIn(TeO₃)₂: space group Pbca, 80 atoms in the primitive cell, 14.84 Å³ per atom, 5.47 g/cm³", "Neighbours: Na has 8 O at 2.42 to 3.00 Å. In has 6 O at 2.12 to 2.21 Å [InO₆ octahedron, angles 76 to 107°]. Te1 and Te2 have 3 O at 1.88 to 1.94 Å [TeO₃ trigonal pyramid]. O1 has 1 Te at 1.93 Å, 2 In at 2.19 and 2.20 Å and 1 Na at 2.72 Å. O2 has 1 Te at 1.88 Å and 2 Na at 2.53 and 3.00 Å. O3 has 1 Te at 1.93 Å, 1 In at 2.12 Å (Te–O–In 115°) and 2 Na at 2.56 and 2.98 Å. O4 and O6 have 1 Te at 1.91 to 1.94 Å, 1 In at 2.15 to 2.21 Å and 1 Na at 2.42 to 2.45 Å. O5 has 1 Te at 1.94 Å, 1 In at 2.14 Å (Te–O–In 131°) and 1 Na at 2.87 Å. The shortest Na–Te distance is 3.32 Å, Na–In 3.38 Å and In–In 3.40 Å.", "Formation energy: −1.392 eV per atom, from bcc Na (space group Im-3m), tetragonal In (space group I4/mmm), trigonal Te (space group P3_121) and O₂ molecules.", "Magnetism: no moments survive from a start with parallel spins.", "Band gap (vdW-DF-cx): 2.92 eV, direct, at Γ."]}, "run_times": {"this_calculation": ["The learned potential PET-MAD, first guess at the structure, which DFT may not use (80 atoms): 17 s on 4 vCPUs (AMD EPYC).", "VASP, vdW-DF-cx single point, 2 runs (80 atoms): 24 min (8 k-points, spin-polarised, light settings) and 31 min (24 k-points) on 32 vCPUs (AMD EPYC).", "The learned potential PET-OMat, finite-difference Hessian to precondition DFT's relaxation (80 atoms): 30 s on 4 vCPUs (AMD EPYC).", "VASP, vdW-DF-cx relaxation (80 atoms, 8 k-points, 5 steps): 54 min on 32 vCPUs (AMD EPYC).", "VASP, vdW-DF-cx single point with band energies (80 atoms, 12 k-points, bands at 57 k-points): 2.5 h on 32 vCPUs (AMD EPYC).", "Together these used 136 vCPU-hours."]}}